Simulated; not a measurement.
{"formula": "Y5Mg4Au", "space_group": "P4/mmm", "property": "magnetic moments under pressure", "method": {"name": "r²SCAN, from cells of slightly less and more volume with the shape and atoms relaxed, at 0 K", "program": "dft", "known_error": "In our tests of r²SCAN on three strongly magnetic metals, the net moment's fall with pressure was within 12% of the measured one in two of them, but three times too small in YFe₂, and in 29 crystals whose d ln m/d ln V was 1 or more, another meta-GGA found no magnetic order in half, and typically differed by a factor of two in the rest."}, "notes": ["The values leave out spin–orbit coupling."], "caution": "The crystal's structure or ground state is in some doubt; see the notes after the results.", "values": {"log_moment_slope_with_log_volume": 1.32, "hydrostatic_bulk_modulus_GPa": 49.8}, "structure": {"cell": {"a": 3.73, "c": 19.122}, "sites": [["Y", "1a", 0, 0, 0], ["Y", "2g", 0, 0, 0.2071], ["Y", "2g", 0, 0, 0.412], ["Mg", "2h", 0.5, 0.5, 0.1038], ["Mg", "2h", 0.5, 0.5, 0.3069], ["Au", "1d", 0.5, 0.5, 0.5]], "relaxed_in": "r²SCAN", "starting_structure": "a calculated one from the Alexandria database"}, "ground_state": {"method": "r²SCAN", "program": "dft", "energy_above_hull_meV_per_atom": 22, "magnetic_order": "ferromagnetic", "kind_of_order_is_decided_in_this_method": false}, "notes_on_the_results": {"notes": ["With 2% less and more volume (steps of 0.02 in ln V), and the shape and atoms relaxed, in the same magnetic order, the pressure changes by +1.03 and −0.96 GPa, which is a bulk modulus of 49.8 GPa. Each 1% of volume changes a by 0.26% and c by 0.48%.", "The integral of the spin density's size, which is 0.09 μB per atom, changes by −2.69% when squeezed and by +2.57% when stretched, so d ln m/d ln V is 1.32. The net moment changes by 0.000 and +0.001 μB per formula unit.", "The remaining notes are on the crystal's structure and ground state.", "The magnetic order is undecided, since the lowest states are too close to rank with confidence. DFT often gives a metal weak moments that the real one lacks, so this one's may not be real."]}, "run_times": {"this_property": ["r²SCAN relaxation in a fixed cell, 5 runs (10 atoms, 507 k-points, spin-polarised): from 21 s (1 step) to 43 s (4 steps) on 16 vCPUs (AMD EPYC), summing to 2.7 min."]}}